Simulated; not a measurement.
{"formula": "Ni14ZnAl", "space_group": "Amm2", "property": "Bader charges", "method": {"name": "r²SCAN, with Bader's analysis of the density", "program": "our DFT code", "known_error": "In our tests on over 100 crystals, our DFT code's and VASP's mean charges of an element differed by 0.01 e in the median, and by about 0.3 e at most, in perchlorates, where our DFT code's match a calculation with all the electrons."}, "notes": ["Sites are numbered by element in the order of the structure's list, and are given only where an element's atoms differ by 0.05 e or more.", "A Bader charge is not an oxidation state: in a salt it's usually smaller, and in an alloy it also counts how the atoms share the space.", "Our own script averages the atoms' charges, and gives any maximum of the density on a bond between two like atoms of a non-metal or metalloid to those atoms.", "Electrons between the atoms, as in an electride, count as an atom's unless the density has a maximum there.", "The remaining notes are on the crystal's structure and ground state.", "r²SCAN can give a metal moments that are too large, or that the real one lacks, and can choose the wrong order."], "structure": {"cell": {"a": 8.103, "b": 4.999, "c": 8.519}, "sites": [["Ni", "2a", 0, 0, 0.0001], ["Ni", "2a", 0, 0, 0.5], ["Ni", "4c", 0.2477, 0, 0.1675], ["Ni", "4c", 0.2486, 0, 0.6679], ["Ni", "4d", 0, 0.2499, 0.7493], ["Ni", "4e", 0.5, 0.2496, 0.087], ["Ni", "8f", 0.2475, 0.2492, 0.9184], ["Zn", "2b", 0.5, 0, 0.3383], ["Al", "2b", 0.5, 0, 0.8381]], "relaxed_in": "r²SCAN", "starting_structure": "a calculated one from the Alexandria database"}, "values": {"mean_charges_e": {"Ni": -0.15, "Zn": 0.04, "Al": 2.02}, "charges_of_unlike_sites_e": {"Ni1": 0.01, "Ni2": 0.01, "Ni3": 0.0, "Ni4": -0.17, "Ni5": -0.02, "Ni6": -0.45, "Ni7": -0.2}, "mean_basin_volumes_Å3": {"Ni": 11.2, "Zn": 11.2, "Al": 5.0}}, "ground_state": {"method": "r²SCAN", "program": "our DFT code", "energy_above_hull_meV_per_atom": 54, "magnetic_order": "ferromagnetic"}, "run_times": {"this_property": ["Our DFT code, r²SCAN single point with Bader charges (16 atoms, 1,296 k-points, spin-polarised): 9.2 min on 16 vCPUs (Intel Xeon)."]}}